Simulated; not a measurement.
{"formula": "YCuSnSeS2", "space_group": "Cmcm", "property": "effective masses", "method": {"name": "r²SCAN without spin–orbit coupling or phonons, as the bare bands' conductivity masses, averaged over each edge's carriers at 300 K", "program": "The DFT code and BoltzTraP2 26.3.1", "known_error": "In our tests against HSE06 with spin–orbit coupling, r²SCAN's mean masses were 8% off for the electrons of 12 semiconductors and 13% off for the holes of nine, which were mostly too light."}, "notes": ["A carrier's mass is the harmonic mean over directions.", "The distance to the next band is the least at one k-point, among the states within 0.1 eV of the edge.", "Spin–orbit coupling on its heavy atoms can change the masses markedly.", "Coordinates of k are in the reciprocal axes of the conventional cell.", "The remaining notes are on the crystal's structure and ground state.", "r²SCAN puts Cu's and Ag's filled d levels too high, so such a compound's gap is typically 0.6 to 1.1 eV too narrow, and can close."], "values": {"electron_mass_mₑ": 0.57, "electron_masses_by_direction_mₑ": {"along a": 0.41, "along b": 0.54, "along c": 1.0}, "electron_density_of_states_mass_mₑ": 1.8, "effective_density_of_conduction_states_at_300_K_per_cm3": 5.9e+19, "conduction_bottom_at": "near k = (0.37, 0.99, 0)", "distance_to_the_next_conduction_band_eV": 0.2, "hole_mass_mₑ": 1.3, "hole_masses_by_direction_mₑ": {"along a": 0.91, "along b": 0.96, "along c": 4.2}, "hole_density_of_states_mass_mₑ": 2.7, "effective_density_of_valence_states_at_300_K_per_cm3": 1.1e+20, "valence_top_at": "Γ", "distance_to_the_next_valence_band_eV": 0.0}, "structure": {"cell": {"a": 3.921, "b": 13.015, "c": 10.552}, "sites": [["Y", "4a", 0, 0, 0], ["Cu", "4c", 0, 0.469, 0.25], ["Sn", "4c", 0, 0.7706, 0.25], ["Se", "4c", 0, 0.0882, 0.25], ["S", "8f", 0, 0.3652, 0.0737]], "relaxed_in": "r²SCAN", "starting_structure": "a calculated one from the Open Quantum Materials Database"}, "ground_state": {"method": "r²SCAN", "program": "dft", "energy_above_hull_meV_per_atom": 81, "magnetic_order": "none"}, "run_times": {"this_property": ["r²SCAN single point with band energies, 2 runs (12 atoms, 48 k-points): 8 s (bands at 1 k-point) and 16 s (bands at 50 k-points) on 4 vCPUs (AMD EPYC).", "r²SCAN single point with band energies, 5 runs (12 atoms, 48 k-points): from 14 s (bands at 228 k-points) to 18 s (bands at 320 k-points) on 16 vCPUs (AMD EPYC), summing to 78 s.", "BoltzTraP2, band interpolation and Boltzmann transport (12 atoms, 6 bands, 748 irreducible k-points): 26 s on 4 vCPUs (AMD EPYC).", "Together these used 24 vCPU-minutes."]}}